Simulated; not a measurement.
{"formula": "CuNbO3", "space_group": "C2/m", "property": "point defect", "of": {"defect": "O vacancy", "site": ["O", "4i", 0.1287, 0, 0.4435]}, "method": {"name": "HSE06 supercell at one k-point, with the atoms held where r²SCAN left them after a search in PBEsol, and corrected for its size", "program": "VASP 6.6.1, with our DFT code for the band gap and the permittivities, and pydefect 0.10.1 for the correction", "known_error": "Seven anion vacancies' levels were 0.5 eV from measured ones on average."}, "notes": ["Only the nearest neighbours are listed, so longer bonds may be left out.", "The remaining notes are on the crystal's structure and ground state.", "r²SCAN binds monovalent Cu in oxides too weakly against divalent Cu and the metal, by about 0.1 eV for each Cu atom in our test against measurement. So it makes Cu₂O unstable against CuO and Cu, though the real one is stable.", "r²SCAN puts Cu's and Ag's filled d levels too high, so such a compound's gap is typically 0.8 to 1.5 eV too narrow, and can close."], "caution": "Some of these results are doubtful; see the notes after them.", "structure": {"cell": {"a": 9.545, "b": 8.549, "c": 6.746, "beta": 90.47}, "sites": [["Cu", "4g", 0, 0.1536, 0], ["Cu", "4i", 0.2184, 0, 0.2057], ["Nb", "4h", 0, 0.2015, 0.5], ["Nb", "4i", 0.2519, 0, 0.7297], ["O", "4i", 0.1287, 0, 0.4435], ["O", "4i", 0.3161, 0, 0.9803], ["O", "8j", 0.0956, 0.1636, 0.761], ["O", "8j", 0.131, 0.3381, 0.3913]], "relaxed_in": "r²SCAN", "starting_structure": "a measured one from the Crystallography Open Database"}, "values": {"host_band_gap_eV": 2.21, "stable_charges": [2, 0], "further_charges_may_be_stable": true, "transition_levels": [{"charges": "+2/0", "above_valence_band_eV": 1.44, "below_conduction_band_eV": 0.76}]}, "ground_state": {"method": "r²SCAN", "program": "our DFT code", "energy_above_hull_meV_per_atom": 32, "magnetic_order": "none"}, "notes_on_the_results": {"notes": ["Charges from +2 to 0 were calculated, in a supercell of 80 atoms whose images lie 10.9 Å apart. There, at one mean-value k-point, away from Γ, VASP relaxed nine defect structures with PBEsol, and then, with r²SCAN, the best at each charge that the defect held. A relaxation stops, often at its first step in the second functional, once it is predicted to gain under 4 meV more in the first or 8 meV in the second, and that gain is counted. One that runs out of steps may have up to 50 meV left. The size correction (after Kumagai and Oba) uses a static permittivity of 10 to 26 by axis. Of three sites it is on the one that is lowest at a charge of +2, by 0.03 and 0.84 eV in PBEsol. Its other charges were started only there, and on another site its levels may differ. Of the four sites that O has, only three were calculated.", "VASP then ran HSE06 on four of the defect's structures and on the perfect cell, with the atoms held. Those are the states that were stable in r²SCAN or might become so, and the hybrid hasn't tested any other charge. The valence-band top is the perfect cell's highest level, moved by r²SCAN's step from its k-point to the true top, and the gap of 2.2 eV is HSE06's by our DFT code.", "As the Fermi level rises through the gap, the defect's charge goes from +2 to 0. (+2/0) lies 1.44 eV above the valence-band top and 0.76 eV below the conduction-band bottom. It takes more than one electron at once (negative U), and there the charge +1 lies 0.16 eV higher. No negative state was found to be stable in the gap.", "Counting from the valence-band top, the study from r²SCAN's energies, in the same gap, has (+2/0) at 1.51 eV.", "At a charge of +2, one Cu atom nearby moves 1.3 Å, and then has 3 O at 1.83 to 2.21 Å. At a charge of 0, its nearest Cu (at first 1.82 Å away) moves about 0.6 Å inwards, and its 2 nearest Nb (at first 2.15 Å away) move by under 0.05 Å on average.", "No run was made at a negative charge, since the search stops where PBEsol shows no level of the defect's own for more electrons, so such a state isn't ruled out."]}, "run_times": {"this_property": ["Our DFT code, r²SCAN single point (20 atoms, 36 k-points): 9 s on 4 vCPUs (AMD EPYC).", "Our DFT code, HSE06 single point with band energies (20 atoms, 75 k-points, bands at 5 k-points): 4.6 min on 16 vCPUs (AMD EPYC).", "Our DFT code, r²SCAN single point with band energies (20 atoms, 72 k-points, bands at 4 k-points): 12 s on 4 vCPUs (AMD EPYC).", "Our DFT code, r²SCAN DFPT Γ-point phonons, permittivity and Born charges with their ground state (20 atoms, 96 k-points, further k-points of its own for the field's response): 1.8 min on 16 vCPUs (AMD EPYC).", "pydefect, finite-size charge corrections, 16 runs: 1 to 6 s each on 4 vCPUs (AMD EPYC), summing to 53 s.", "Its runs, timed or not, include those on the perfect crystal, and the semilocal search for the defect's structures."]}}